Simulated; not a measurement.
{"formula": "RbSrSbCl6", "space_group": "P312", "property": "Bader charges", "method": {"name": "r²SCAN+rVV10, with Bader's analysis of the density", "program": "our DFT code", "known_error": "In our tests on over 100 crystals, our DFT code's and VASP's mean charges of an element differed by 0.01 e in the median, and by about 0.3 e at most, in perchlorates, where our DFT code's match a calculation with all the electrons."}, "notes": ["A Bader charge is not an oxidation state: in a salt it's usually smaller, and in an alloy it also counts how the atoms share the space.", "Our own script averages the atoms' charges, and gives any maximum of the density on a bond between two like atoms of a non-metal or metalloid to those atoms.", "The values leave out spin–orbit coupling.", "The remaining notes are on the crystal's structure and ground state.", "The gap of a halide in r²SCAN+rVV10 is typically 25 to 35% too narrow, by our tests.", "With spin–orbit coupling a gap in r²SCAN+rVV10 is usually too narrow, so it needn't be nearer the real one than the gap without."], "structure": {"cell": {"a": 7.294, "c": 6.647}, "sites": [["Rb", "1a", 0, 0, 0], ["Sr", "1d", "1/3", "2/3", 0.5], ["Sb", "1f", "2/3", "1/3", 0.5], ["Cl", "6l", 0.382, 0.0225, 0.7311]], "relaxed_in": "r²SCAN+rVV10", "starting_structure": "a calculated one from the Alexandria database"}, "values": {"mean_charges_e": {"Rb": 0.88, "Sr": 1.63, "Sb": 1.72, "Cl": -0.7}, "mean_basin_volumes_Å3": {"Rb": 29.1, "Sr": 19.0, "Sb": 18.6, "Cl": 37.2}}, "ground_state": {"method": "r²SCAN+rVV10", "program": "our DFT code", "energy_above_hull_meV_per_atom": 70, "magnetic_order": "none"}, "notes_on_the_results": {"notes": ["The basins leave out 5% of the cell, where the density is under 0.001 electrons per bohr³."]}, "run_times": {"this_property": ["Our DFT code, r²SCAN+rVV10 single point with Bader charges (9 atoms, 150 k-points): 24 s on 4 vCPUs (Intel Xeon)."]}}